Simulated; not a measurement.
{"formula": "LaRuGa3", "space_group": "Pm-3m", "property": "electric field gradients and quadrupole couplings", "method": {"name": "r²SCAN", "program": "dft", "known_error": "In our tests on 74 crystals, none a known magnet or with a U, 83 quadrupole couplings lay typically 10% from the measured ones, but small ones can be far off, and in four salts with nearly degenerate d orbitals Fe's Mössbauer splittings were mostly 1.6 to 3 times too large."}, "notes": ["The gradients are for atoms at rest. Vzz is the tensor's principal value of largest size. A coupling is the size of eQVzz/h, for the isotope's tabulated quadrupole moment Q (Stone, IAEA, INDC(NDS)-0833, 2021). A site's number counts its element's sites in the structure's order.", "The gradients are those of the magnetic state, whose order, uneven filling of the orbitals or slight distortion can give a site a gradient or an asymmetry that the structure's symmetry forbids. Where it makes a site's atoms differ, the largest is given. An NQR line leaves out the hyperfine field of that order, which would split it."], "caution": "Some of these results are doubtful; see the notes after them.", "values": {"sites": {"La": {"Vzz_1e21_V_per_m2": 13.1, "asymmetry": 0.0, "isotope": "139La", "quadrupole_coupling_size_MHz": 65.3, "highest_NQR_line_MHz": 14.0}, "Ru": {"Vzz_1e21_V_per_m2": 2.38, "asymmetry": 0.0, "isotope": "101Ru", "quadrupole_coupling_size_MHz": 26.5, "highest_NQR_line_MHz": 7.95}, "Ga1": {"Vzz_1e21_V_per_m2": 0.0}, "Ga2": {"Vzz_1e21_V_per_m2": 9.64, "asymmetry": 0.0, "Vzz_axis": "along ⟨111⟩", "isotope": "69Ga", "quadrupole_coupling_size_MHz": 39.8, "highest_NQR_line_MHz": 19.9}}}, "structure": {"cell": {"a": 6.582}, "sites": [["La", "3c", 0, 0.5, 0.5], ["Ru", "3d", 0.5, 0, 0], ["Ga", "1b", 0.5, 0.5, 0.5], ["Ga", "8g", 0.2013, 0.2013, 0.2013]], "relaxed_in": "r²SCAN", "starting_structure": "a calculated one, made by putting other elements into a structure from the Materials Project or the Crystallography Open Database and relaxing it with the learned potential PET-OMat"}, "ground_state": {"method": "r²SCAN", "program": "dft", "energy_above_hull_meV_per_atom": 67, "magnetic_order": "ferromagnetic", "kind_of_order_is_decided_in_this_method": false}, "notes_on_the_results": {"notes": ["By Löwdin's projections, Ga2's p orbital along the axis of Vzz holds 0.59 electrons, and the two across it 0.75 each on average. These counts move charge from anions to cations, so they compare only between sites with like neighbours, and to about 0.03 electron. In our tests an imbalance of under 0.2 electron followed the gradient poorly.", "At La and Ru, a coarser mesh of k-points may change the gradient by up to a quarter, or by 0.04 × 10²¹ V/m² where it is small.", "The remaining notes are on the crystal's structure and ground state.", "DFT often gives a metal weak moments that the real one lacks, so this one's may not be real."]}, "run_times": {"this_property": ["r²SCAN single point with electric field gradients, 2 runs (15 atoms, spin-polarised): 34 s (500 k-points) and 57 s (686 k-points) on 16 vCPUs (AMD EPYC).", "r²SCAN single point (15 atoms, 500 k-points, spin-polarised): 42 s on 16 vCPUs (AMD EPYC).", "Together these used 35 vCPU-minutes."]}}